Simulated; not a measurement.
{"formula": "Co2MnSe4", "space_group": "Fd-3m", "property": "infrared spectrum", "method": {"name": "r²SCAN, from the harmonic vibrations at Γ and the Born charges, with those charges from Berry phases, and with the electronic permittivity in HSE06", "program": "dft", "known_error": "In our tests of r²SCAN on 200 measured infrared and Raman lines of 41 crystals, half of the frequencies were within 1.6% and nine in ten within 7%, soft ones worst, but no intensity was compared with a measurement; none of those tests was on a magnet."}, "notes": ["In our tests HSE06's electronic permittivity was 5% below the measured one in MnO, and 7 to 25% below PBEsol+U's in four oxides.", "By symmetry, the optical modes are A1g + Eg + 3T2g, seen in Raman spectra alone; 4T1u, seen in infrared spectra alone; and 2A2u + 2Eu + T1g + 2T2u, seen in neither.", "Only a few kinds of bond are examined in naming a mode's motion, so it may also stretch others.", "The lines are at their harmonic, transverse frequencies. Stability away from Γ wasn't calculated. Intensities are areas, averaged over directions and for a mole of the formula as it's written. A relative one has the largest as 100, and is null where symmetry forbids the line. Only the main shares of the kinetic energy are given.", "The remaining notes are on the crystal's structure and ground state.", "r²SCAN can choose the wrong magnetic order, or give one to a crystal that really has none."], "caution": "The crystal's structure or ground state is in some doubt; see the notes after the results.", "structure": {"origin_choice": 2, "cell": {"a": 10.179}, "sites": [["Co", "16c", 0, 0, 0], ["Mn", "8b", 0.375, 0.375, 0.375], ["Se", "32e", 0.2349, 0.2349, 0.2349]], "relaxed_in": "r²SCAN", "starting_structure": "a calculated one from the Alexandria database"}, "values": {"infrared_active_lines": 4, "strongest_line_cm-1": 231, "its_intensity_km_per_mol": 104, "total_intensity_km_per_mol": 212, "highest_polar_longitudinal_frequency_cm-1": 286, "lines": [{"frequency_cm-1": 106, "symmetry": "T2u", "relative_intensity": null, "raman_active": false, "kinetic_energy": "Se 74%, Co 26%"}, {"frequency_cm-1": 116, "symmetry": "T2g", "relative_intensity": null, "raman_active": true, "kinetic_energy": "Se 50%, Mn 50%"}, {"frequency_cm-1": 124, "symmetry": "T1u", "relative_intensity": 22, "raman_active": false, "kinetic_energy": "Se 53%, Mn 33%"}, {"frequency_cm-1": 147, "symmetry": "T1g", "relative_intensity": null, "raman_active": false, "kinetic_energy": "Se 100%"}, {"frequency_cm-1": 162, "symmetry": "Eg", "relative_intensity": null, "raman_active": true, "kinetic_energy": "Se 100%"}, {"frequency_cm-1": 179, "symmetry": "Eu", "relative_intensity": null, "raman_active": false, "kinetic_energy": "Se 87%"}, {"frequency_cm-1": 195, "symmetry": "T2g", "relative_intensity": null, "raman_active": true, "kinetic_energy": "Se 93%"}, {"frequency_cm-1": 226, "symmetry": "A2u", "relative_intensity": null, "raman_active": false, "kinetic_energy": "Se 100%"}, {"frequency_cm-1": 231, "symmetry": "T1u", "relative_intensity": 100, "raman_active": false, "kinetic_energy": "Mn 51%, Se 28%, Co 21%", "motion": "stretches Mn–Se"}, {"frequency_cm-1": 242, "symmetry": "A1g", "relative_intensity": null, "raman_active": true, "kinetic_energy": "Se 100%"}, {"frequency_cm-1": 252, "symmetry": "T2g", "relative_intensity": null, "raman_active": true, "kinetic_energy": "Se 56%, Mn 44%", "motion": "stretches Mn–Se"}, {"frequency_cm-1": 259, "symmetry": "Eu", "relative_intensity": null, "raman_active": false, "kinetic_energy": "Co 87%", "motion": "stretches Co–Se"}, {"frequency_cm-1": 262, "symmetry": "T2u", "relative_intensity": null, "raman_active": false, "kinetic_energy": "Co 74%, Se 26%", "motion": "stretches Co–Se"}, {"frequency_cm-1": 276, "symmetry": "T1u", "relative_intensity": 1, "raman_active": false, "kinetic_energy": "Co 78%, Se 21%", "motion": "stretches Co–Se"}, {"frequency_cm-1": 284, "symmetry": "A2u", "relative_intensity": null, "raman_active": false, "kinetic_energy": "Co 100%", "motion": "stretches Co–Se"}, {"frequency_cm-1": 284, "symmetry": "T1u", "relative_intensity": 80, "raman_active": false, "kinetic_energy": "Co 63%, Se 33%", "motion": "stretches Co–Se"}]}, "ground_state": {"method": "r²SCAN", "program": "dft", "energy_above_hull_meV_per_atom": 28, "magnetic_order": "antiferromagnetic"}, "notes_on_the_results": {"notes": ["The Born charges, as means over directions and each element's atoms, are 0.29 for Co, 1.63 for Mn and −0.55 for Se. A line's dipole needn't follow from the mean Born charges, since their principal values run from 0.04 to 0.79 for Co. A flat surface's strongest phonon polariton, at which the permittivity is −1, lies at 233 cm⁻¹.", "The remaining notes are on the crystal's structure and ground state.", "Without a U, the gap in r²SCAN of a compound with moments on an open d shell can be several times too narrow."]}, "run_times": {"this_property": ["r²SCAN finite-difference Γ-point phonons with their ground state (14 atoms, 5×5×5 k-mesh, spin-polarised): 2.7 min on 16 vCPUs (AMD EPYC).", "r²SCAN single point with Berry-phase polarisation (14 atoms, 6×6×6 k-mesh, spin-polarised): 53 s on 4 vCPUs (AMD EPYC).", "r²SCAN single point with Berry-phase polarisation, 4 runs (14 atoms, 6×6×6 k-mesh, spin-polarised): 32 to 49 s each on 16 vCPUs (AMD EPYC), summing to 2.7 min.", "HSE06 single point (14 atoms, 3×3×3 k-mesh, spin-polarised): 30 s on 16 vCPUs (AMD EPYC).", "HSE06 DFPT permittivity and Born charges with their ground state (14 atoms, 3×3×3 k-mesh, 6×6×6 k-mesh for the field's response in a reduced basis, 2×2×2 k-mesh for the exact exchange in that response, spin-polarised): 23 min on 32 vCPUs (AMD EPYC).", "Together these used 14 vCPU-hours."]}}